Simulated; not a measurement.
{"formula": "Ca2Au3Ga", "space_group": "Pmm2", "property": "Bader charges", "method": {"name": "r²SCAN, with Bader's analysis of the density", "program": "our DFT code", "known_error": "In our tests on over 100 crystals, our DFT code's and VASP's mean charges of an element differed by 0.01 e in the median, and by about 0.3 e at most, in perchlorates, where our DFT code's match a calculation with all the electrons."}, "notes": ["Sites are numbered by element in the order of the structure's list, and are given only where an element's atoms differ by 0.05 e or more.", "A Bader charge is not an oxidation state: in a salt it's usually smaller, and in an alloy it also counts how the atoms share the space.", "Our own script averages the atoms' charges, and gives any maximum of the density on a bond between two like atoms of a non-metal or metalloid to those atoms.", "Electrons between the atoms, as in an electride, count as an atom's unless the density has a maximum there.", "The values leave out spin–orbit coupling."], "caution": "The crystal's structure or ground state is in some doubt; see the notes after the results.", "values": {"mean_charges_e": {"Ca": 1.45, "Au": -0.97, "Ga": 0.01}, "charges_of_unlike_sites_e": {"Au1": -0.85, "Au2": -1.06, "Au3": -1.0}, "mean_basin_volumes_Å3": {"Ca": 13.7, "Au": 28.4, "Ga": 20.9}}, "structure": {"cell": {"a": 3.658, "b": 4.564, "c": 8.003}, "sites": [["Ca", "1a", 0, 0, 0], ["Ca", "1b", 0, 0.5, 0.4739], ["Au", "1c", 0.5, 0, 0.3277], ["Au", "1c", 0.5, 0, 0.6737], ["Au", "1d", 0.5, 0.5, 0.1304], ["Ga", "1d", 0.5, 0.5, 0.8107]], "relaxed_in": "r²SCAN", "starting_structure": "a calculated one from the Alexandria database"}, "ground_state": {"method": "r²SCAN", "program": "our DFT code", "energy_above_hull_meV_per_atom": 17, "magnetic_order": "none"}, "notes_on_the_results": {"notes": ["The remaining notes are on the crystal's structure and ground state.", "Another structure of this formula, one built by analogy with a form of Ca₂Au₃Zn, in space group Cm, lies 15 meV per atom below the crystal."]}, "run_times": {"this_property": ["Our DFT code, r²SCAN single point with Bader charges (6 atoms, 660 k-points): 34 s on 4 vCPUs (AMD EPYC)."]}}